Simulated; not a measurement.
{"formula": "SrLa2Al2O7", "space_group": "I4/mmm", "property": "point defect", "of": {"defect": "Mg on Al's site"}, "method": {"name": "HSE06 supercell at one k-point, with the atoms held where r²SCAN left them after a search in PBEsol, and corrected for its size", "program": "VASP 6.6.1, with our DFT code for the band gap and the permittivities, and pydefect 0.10.1 for the correction", "known_error": "Only two deep acceptors' levels were checked, which were 0.06 and 0.13 eV deeper than measured; it binds localised holes less deeply than our study in r²SCAN, by up to 2 eV in the widest gaps."}, "notes": ["Charges from +1 to −1 were calculated, in a supercell of 108 atoms whose images lie 11.3 Å apart. There, at one mean-value k-point, away from Γ, VASP relaxed ten defect structures with PBEsol, and then, with r²SCAN, the best at each charge that the defect held. A relaxation stops, often at its first step in the second functional, once it is predicted to gain under 4 meV more in the first or 8 meV in the second, and that gain is counted. One that runs out of steps may have up to 50 meV left. The size correction (after Kumagai and Oba) uses a static permittivity of 20 to 26 by axis.", "Only the nearest neighbours are listed, so longer bonds may be left out.", "The remaining notes are on the crystal's structure and ground state.", "The gap in r²SCAN is typically 20 to 30% too narrow, by our tests."], "caution": "Some of these results are doubtful; see the notes after them.", "structure": {"cell": {"a": 3.751, "c": 20.582}, "sites": [["Sr", "2a", 0, 0, 0], ["La", "4e", 0, 0, 0.1801], ["Al", "4e", 0, 0, 0.4107], ["O", "2b", 0, 0, 0.5], ["O", "4e", 0, 0, 0.2992], ["O", "8g", 0, 0.5, 0.099]], "relaxed_in": "r²SCAN", "starting_structure": "a calculated one from the Materials Project"}, "values": {"host_band_gap_eV": 4.38, "stable_charges": [0, -1], "further_charges_may_be_stable": true, "transition_levels": [{"charges": "0/-1", "above_valence_band_eV": null, "below_conduction_band_eV": null}]}, "ground_state": {"method": "r²SCAN", "program": "our DFT code", "energy_above_hull_meV_per_atom": 8, "magnetic_order": "none"}, "notes_on_the_results": {"notes": ["VASP then ran HSE06 on two of the defect's structures and on the perfect cell, with the atoms held. Those are the states that were stable in r²SCAN or might become so, and the hybrid hasn't tested any other charge. The valence-band top is the perfect cell's highest level, moved by r²SCAN's step from its k-point to the true top, and the gap of 4.4 eV is HSE06's by our DFT code.", "As the Fermi level rises through the gap, the defect's charge goes from 0 to −1. (0/−1) isn't settled: at a charge of 0, the study in r²SCAN, with self-interaction taken out, traps its hole, and the hybrid binds it less than that study does, and by under 0.6 eV if at all, on a structure from that study. It isn't known whether the defect can turn positive.", "Counting from the valence-band top, the study from r²SCAN's energies, in the same gap, has (0/−1) at 0.90 eV. That study's energy at a charge of 0 isn't plain r²SCAN's, whose self-interaction tends to spread a carrier. The trapped hole's energy is taken from its orbital, as calculated in the same structure without that carrier.", "At a charge of −1, it has 6 O at 1.97 to 2.33 Å, where Al had 6 O at 1.84 to 2.29 Å.", "With self-interaction taken out, the study in r²SCAN traps a hole 0.90 eV from the valence-band top, at a charge of 0. Methods can differ by half an eV or more on such a carrier, even on one structure.", "Much of the conduction-band bottom lies on La, whose 4f levels r²SCAN misplaces, so the defect's levels are less sure than usual.", "These further numbers aren't settled. A state at a charge of 0 isn't counted, since a carrier is bound less than in r²SCAN with its self-interaction taken out. If it is counted, then by HSE06's own states, at 0 and −1, (0/−1) lies 0.36 eV above the valence-band top.", "No starting structure put a second hole into the first one's distortion, so a state with two may lie lower than any here, which would deepen its level or add one.", "HSE06 often makes so wide a gap too narrow, by a few tenths of an eV or, in the widest, by over 2 eV, so levels may lie further from one edge or both than is given, and one just inside the true gap may be missed."]}, "run_times": {"this_property": ["Our DFT code, r²SCAN single point (12 atoms, 72 k-points): 7 s on 4 vCPUs (Intel Xeon Platinum 8488C).", "Our DFT code, HSE06 single point with band energies (12 atoms, 49 k-points, bands at 4 k-points): 49 s on 16 vCPUs (AMD EPYC).", "Our DFT code, r²SCAN single point with band energies (12 atoms, 144 k-points, bands at 4 k-points): 8 s on 4 vCPUs (Intel Xeon).", "Our DFT code, r²SCAN DFPT Γ-point phonons, permittivity and Born charges with their ground state (12 atoms, 72 k-points, further k-points of its own for the field's response): 82 s on 4 vCPUs (Intel Xeon Platinum 8124M).", "pydefect, finite-size charge corrections, 18 runs: 2 to 4 s each on 4 vCPUs, summing to 52 s.", "Its runs, timed or not, include those on the perfect crystal, and the semilocal search for the defect's structures."]}}